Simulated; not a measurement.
{"formula": "Tm2S3", "space_group": "Ia-3", "property": "relaxed structure and ground state", "method": {"name": "MS2", "program": "VASP 6.6.1", "in_general": "The crystal is relaxed with density functional theory in VASP, a plane-wave PAW code, using MS2, a meta-GGA functional, with spin. DFT starts from a learned potential's guess (PET-MAD or PET-OMat) where that lies near the starting structure, and from the starting structure too where the guess goes far. A few collinear magnetic orders are tried wherever a moment survives, and the relaxation keeps the starting symmetry unless such an order lowers it. All this is at 0 K, for perfectly ordered crystals, without zero-point energy, spin–orbit coupling, a Hubbard U or long-range dispersion forces. VASP gives the energies, forces and stresses, and our own optimiser moves the atoms and the cell, with the stress corrected for the finite cutoff. In our tests, runs on one structure settled in states up to 0.17 eV per atom apart, and volumes were up to 8% too small.", "caveats": ["Tm's empty 4f level may really lie below the conduction band, and narrow the gap.", "Holding 4f in the core can leave false steps in formation energy against La and Lu, which keep it in the valence. We haven't measured them in MS2. A frozen 4f shell overstates the lanthanides' contraction. In our r²SCAN tests against measured cells, insulators' volumes were typically 2% too large with Pr or Nd and 1 to 2% too small with Dy to Tm, against 0.5% too large with Y, La or Lu.", "Our PAW files hold the 4f electrons of Tm in the core, as those of a trivalent ion, so its 4f moments and levels are left out unless a method treats that shell by name."]}, "notes": ["Tm is calculated as trivalent, with its 4f electrons held in the core, so their moment and levels are left out.", "Holding 4f in the core can leave false steps in formation energy against La and Lu, which keep it in the valence. We haven't measured them in MS2. A frozen 4f shell overstates the lanthanides' contraction. In our r²SCAN tests against measured cells, insulators' volumes were typically 2% too large with Pr or Nd and 1 to 2% too small with Dy to Tm, against 0.5% too large with Y, La or Lu. Tm's empty 4f level may really lie below the conduction band, and narrow the gap."], "values": {"volume_Å3_per_atom": 24.11, "density_g_per_cm3": 5.98, "formation_energy_eV_per_atom": -2.208, "band_gap_eV": 2.5, "least_direct_gap_eV": 2.5, "magnetic_order_without_4f_moments": "none"}, "structure": {"cell": {"a": 12.449}, "sites": [["Tm", "8a", 0, 0, 0], ["Tm", "24d", 0.2989, 0, 0.25], ["S", "48e", 0.0891, 0.1436, 0.6335]], "relaxed_in": "MS2", "starting_structure": "a measured one from the Crystallography Open Database", "before_relaxation": {"space_group": "Ia-3", "cell": {"a": 12.489}, "sites": [["Tm", "8a", 0, 0, 0], ["Tm", "24d", 0.2978, 0, 0.25], ["S", "48e", 0.0891, 0.1438, 0.6334]]}}, "measured": ["Measured at an unlisted temperature: a = 12.489 Å (Zhurnal Neorganicheskoi Khimii 35, 869, 1990; COD 1537163). The relaxed volume is 1.0% smaller. In the measured cell, the relaxed fractional coordinates put every atom within 0.02 Å of its measured place."], "notes_on_the_results": {"notes": ["Relaxed Tm₂S₃: space group Ia-3, 40 atoms in the primitive cell, 24.11 Å³ per atom, 5.98 g/cm³", "Neighbours: Tm1 has 6 S at 2.68 Å [TmS₆ octahedron, angles 83 to 97°]. Tm2 has 6 S (4 at 2.69 and 2 at 2.70 Å). S has 4 Tm (1 at 2.68, 2 at 2.69 and 1 at 2.70 Å). The shortest Tm–Tm distance is 3.99 Å.", "Formation energy: −2.208 eV per atom, from hcp Tm (space group P6_3/mmc) and orthorhombic S₈ (space group Fddd).", "Magnetism: no moments survive from a start with parallel spins. Tm's 4f moment is left out, since its 4f electrons are held in the core.", "Band gap (MS2): 2.50 eV, direct, at Γ."]}, "run_times": {"this_calculation": ["The learned potential PET-OMat, first guess at the structure, which DFT may not use (40 atoms): 7 s on 4 vCPUs (Intel Xeon).", "VASP, MS2 single point (40 atoms, 2×2×2 k-mesh, spin-polarised, light settings): 12 min on 4 vCPUs (Intel Xeon).", "VASP, MS2 single point (40 atoms, 3×3×3 k-mesh): 2.9 min on 16 vCPUs (Intel Xeon).", "The learned potential PET-OMat, finite-difference Hessian to precondition DFT's relaxation (40 atoms): 9 s on 4 vCPUs (Intel Xeon).", "VASP, MS2 relaxation (40 atoms, 2×2×2 k-mesh, 3 steps): 7.0 min on 16 vCPUs (Intel Xeon).", "VASP, MS2 single point with band energies (40 atoms, 3×3×3 k-mesh, bands at 10 k-points): 8.7 min on 16 vCPUs (AMD EPYC).", "Together these used 5.7 vCPU-hours."]}}